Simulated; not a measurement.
{"formula": "NbCoRuZn", "space_group": "F-43m", "property": "Bader charges", "method": {"name": "r²SCAN, with Bader's analysis of the density", "program": "our DFT code", "known_error": "In our tests on over 100 crystals, our DFT code's and VASP's mean charges of an element differed by 0.01 e in the median, and by about 0.3 e at most, in perchlorates, where our DFT code's match a calculation with all the electrons."}, "notes": ["A Bader charge is not an oxidation state: in a salt it's usually smaller, and in an alloy it also counts how the atoms share the space.", "Our own script averages the atoms' charges, and gives any maximum of the density on a bond between two like atoms of a non-metal or metalloid to those atoms.", "Electrons between the atoms, as in an electride, count as an atom's unless the density has a maximum there.", "The remaining notes are on the crystal's structure and ground state.", "r²SCAN puts the magnetic metals Cr, Fe and Co too low in energy beside many of their compounds, so one that has been made can seem unstable, most of all where that element is among its competing phases.", "r²SCAN can give a metal moments that are too large, or that the real one lacks, and can choose the wrong order."], "structure": {"cell": {"a": 6.033}, "sites": [["Nb", "4a", 0, 0, 0], ["Co", "4c", 0.25, 0.25, 0.25], ["Ru", "4d", 0.75, 0.75, 0.75], ["Zn", "4b", 0.5, 0.5, 0.5]], "relaxed_in": "r²SCAN", "starting_structure": "a calculated one from the Open Quantum Materials Database"}, "values": {"mean_charges_e": {"Nb": 1.21, "Co": -0.39, "Ru": -0.96, "Zn": 0.14}, "mean_basin_volumes_Å3": {"Nb": 12.8, "Co": 13.0, "Ru": 17.5, "Zn": 11.5}}, "ground_state": {"method": "r²SCAN", "program": "our DFT code", "energy_above_hull_meV_per_atom": 25, "magnetic_order": "antiferromagnetic"}, "run_times": {"this_property": ["Our DFT code, r²SCAN single point with Bader charges (8 atoms, 2,048 k-points, spin-polarised): 2.2 min on 16 vCPUs (AMD EPYC)."]}}